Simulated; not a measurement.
{"formula": "Eu4Re6O19", "space_group": "I23", "property": "electric field gradients and quadrupole couplings", "method": {"name": "r²SCAN", "program": "dft", "known_error": "In our tests on 74 crystals, none a known magnet or with a U, 83 quadrupole couplings lay typically 10% from the measured ones, but small ones can be far off, and in four salts with nearly degenerate d orbitals Fe's Mössbauer splittings were mostly 1.6 to 3 times too large."}, "notes": ["The gradients are for atoms at rest. Vzz is the tensor's principal value of largest size. A coupling is the size of eQVzz/h, for the isotope's tabulated quadrupole moment Q (Stone, IAEA, INDC(NDS)-0833, 2021). A site's number counts its element's sites in the structure's order. The gradients are calculated with harder PAW data than usual, which can change the gradients at elements other than Re by about a tenth.", "Spin–orbit coupling is left out, which can move the gradients at and beside Eu and Re. In our tests it moved some heavy elements' by next to nothing, and Bi's in Bi₂Se₃ by over half.", "The gradients are those of the magnetic state, whose order, uneven filling of the orbitals or slight distortion can give a site a gradient or an asymmetry that the structure's symmetry forbids. Where it makes a site's atoms differ, the largest is given. An NQR line leaves out the hyperfine field of that order, which would split it.", "The remaining notes are on the crystal's structure and ground state.", "r²SCAN can make the volume of a compound of divalent Eu 5% too small. It also binds trivalent Eu too weakly, by about 0.6 eV for each Eu atom beyond its usual error, in our test against measurement.", "r²SCAN can choose the wrong magnetic order in a metal."], "caution": "Some of these results are doubtful; see the notes after them.", "structure": {"cell": {"a": 9.056}, "sites": [["Eu", "8c", 0.1504, 0.1504, 0.1504], ["Re", "12e", 0.1323, 0.5, 0], ["O", "2a", 0, 0, 0], ["O", "12d", 0.324, 0, 0], ["O", "24f", -0.0023, 0.2862, 0.3467]], "relaxed_in": "r²SCAN", "starting_structure": "a guess, made by putting other elements into another crystal's structure, and relaxing or resizing it with learned potentials"}, "values": {"sites": {"Eu": {"Vzz_1e21_V_per_m2": null}, "Re": {"Vzz_1e21_V_per_m2": -14.0, "asymmetry": 0.89, "Vzz_axis": "along ⟨100⟩", "isotope": "187Re", "quadrupole_coupling_size_MHz": 656, "highest_NQR_line_MHz": 177}, "O1": {"Vzz_1e21_V_per_m2": 0.0}, "O2": {"Vzz_1e21_V_per_m2": -5.67, "asymmetry": 0.03, "isotope": "17O", "quadrupole_coupling_size_MHz": 3.51, "highest_NQR_line_MHz": 1.05}, "O3": {"Vzz_1e21_V_per_m2": 5.06, "asymmetry": 0.52, "isotope": "17O", "quadrupole_coupling_size_MHz": 3.13, "highest_NQR_line_MHz": 0.896}}}, "ground_state": {"method": "r²SCAN", "program": "dft", "energy_above_hull_meV_per_atom": 0, "magnetic_order": "ferromagnetic", "kind_of_order_is_decided_in_this_method": false}, "notes_on_the_results": {"notes": ["In 10²¹ V/m², Vzz comes out as +2.68 (asymmetry 0.00) at Eu. That isn't given as a value, since the f shell isn't half full, and this calculation can't be relied on for which of its orbitals are filled.", "By Löwdin's projections, Re's d orbitals hold 4.92 electrons, and dxy + dx²−y² − (dxz + dyz)/2 − dz² is −0.28, with z along the axis of Vzz. These counts move charge from anions to cations, so they compare only between sites with like neighbours, and to about 0.03 electron. A positive imbalance makes Vzz more positive, but uneven p orbitals, which aren't counted, often outweigh it.", "At O2 and O3, a coarser mesh of k-points may change the gradient by up to a quarter, or by 0.04 × 10²¹ V/m² where it is small.", "Where the asymmetry is near 1, Vzz's sign and axis say little.", "The remaining notes are on the crystal's structure and ground state.", "Its Eu has a moment of about 6 μB, which marks it as trivalent, or nearly so. The real trivalent ion has no moment in its ground state, since its orbital moment, which is left out here, cancels its spin. r²SCAN also puts its one empty majority-spin 4f level at or just above the Fermi level, which closes any real gap or makes it far too narrow.", "The magnetic order is undecided, since the lowest states are too close to rank with confidence.", "r²SCAN puts europium's filled 4f states too high, which often closes a gap, and then makes its magnetic order unreliable. In that functional the crystal's electrons nearly fill whole bands, so the real one may well be a semiconductor."]}, "run_times": {"this_property": ["r²SCAN single point with electric field gradients, 2 runs (29 atoms, spin-polarised, 800 eV cutoff): 7.4 min (6×6×6 k-mesh) and 13 min (256 k-points) on 16 vCPUs (Intel Xeon).", "r²SCAN single point (29 atoms, 256 k-points, spin-polarised): 2.0 min on 16 vCPUs (Intel Xeon).", "Together these used 5.9 vCPU-hours."]}}